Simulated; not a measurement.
{"film": "hydrogenated amorphous silicon carbonitride (SiCN:H) with 21% H", "gas": "HCl", "bond": "Si–N", "reaction": "Si–N + HCl → Si–Cl + H–N", "method": "Plane-wave PAW DFT in VASP 6.6.1, at Γ, in fixed periodic cells with one molecule and no spin. The learned potential PET-MAD, with D3(BJ), proposed paths from each bond's roomiest sides, chose the bonds that DFT repeats, and chose the optimiser's steps. r²SCAN+rVV10 converged every minimum and saddle on its own forces at 400 eV, and relaxed down both sides of each saddle. Vibrations, and the energies that an outcome or a doubt quotes, are also at those settings. The other energies are single points at those structures, at 600 eV and with harder PAW datasets for most non-metals, in r²SCAN+rVV10, r²SCAN, rev-vdW-DF2 and PBE0-D3(BJ), of which the last three may prefer other structures. The top and the products were also tried as a triplet and with opposed spins, in r²SCAN+rVV10.", "cells": "The film is modelled by 5 periodic cells, with no surface, which were chosen from 12 for a low energy and a wide gap. Each was built from chosen groups, with no dangling bond, by Wooten, Winer and Weaire's bond switching on our own rough springs, at a chosen 2.35 g/cm³, so its chemistry is assumed, and a deposited film has more defects. The learned potential PET-MAD-S 1.6 then relaxed each, with or without a brief anneal, and kept whichever of 60 or more local disturbances lowered it, and r²SCAN+rVV10 relaxed it to zero stress. Relaxing them broke a few bonds in four of the five, so their gaps and their easiest reactions may be those of defects. This record uses 3 of them, with their atoms relaxed again in VASP.", "atoms_in_a_cell": {"Si": 46, "N": 32, "C": 26, "H": 28}, "check_against_measurements": "These reactions missed our check against the literature, which is thin, and covers only H₂O and H₂ at Si–O, Ge–O, Si–Si and Si–N. With zero-point energies, r²SCAN+rVV10's lowest energies of reaction were 0.5 to 1.6 eV under four measured enthalpies, in silica, a sodium silicate and amorphous silicon, with one sign right. That mean error of 1.1 eV, or 530% of their size, misses both our first mark of 35% and the looser 0.3 eV that replaced it. Looking afterwards, we found each measured value between our lowest and typical ones, so these quickly made cells' most strained bonds are probably weaker than those that such measurements see. Only two of three measured orders were right, as H₂ came out harder to free from silicon than from its nitride. Two barriers met their mark of 25% on average, which says little: H₂'s release from silicon was 36% too high, and SiO₂'s typical barrier for H₂O matched a value that a model only extrapolates from the growth of cracks.", "known_errors": "In 14 such reactions of small molecules, all four functionals put the top too low against CCSD(T), by 0.16 to 0.23 eV on average (12 to 18%). So their agreement doesn't bound the error, and a rate may be 10³ to 10⁴ times too high at 25 °C, though tunnelling would raise the true one. Their energies of reaction were 0.03 to 0.05 eV off (4 to 8%). At 26 bonds in films, none of them a sulphide or selenide, our second DFT code agreed in r²SCAN+rVV10 to about 0.01 eV (1 to 2%). So did a 2×2×2 mesh, but for In₂O₃ and silicon's Si–Si, where it was 0.05 to 0.08 eV higher (3 to 13%). The search can miss the molecule's lowest pose near a bond, which leaves a barrier too low. The rest is by the learned potential. In a cell twice as wide, tops moved by 0.05 eV on average (3%) and products by 0.08 eV (13%), mostly down. The choice of random bonds leaves a typical value unsure by about 0.2 eV (11% of a top, and 27% of an energy of reaction), and a lowest value depends on these cells' few most strained bonds. In eight cases of silicon's compounds with no metal, a search with twice the effort moved no lowest or median top or energy of reaction by over 0.07 eV (7% of their mean size).", "definitions": "The molecule H–Y splits across one of the film's bonds M–X, to give M–Y and X–H. Here M is Si, X is N, and Y is the molecule's Cl. Energies over the free gas include the strain of making room in a cell of fixed volume, which a surface would spare, and which can outweigh the bonds' own energies in a dense film or for a large molecule. The molecule reacts alone, inside the film. A second molecule, a surface, a charge or a radical can lower the barrier greatly. Other reactions, as where H goes to an atom that isn't bonded to M, weren't searched, and may be easier or end lower. These products too may lie lower once they have moved further apart. The top is the path's highest saddle, and the barrier counts from the lowest minimum found before it, which is usually the intact molecule near the bond or bound to M. Its way through the film to that minimum isn't included, and may be the slower step. The potential also proposed other forms of the molecule and of the products near the path's two ends, and the ways between those and the path weren't followed. The energy of reaction is that of the products' lowest form found. Where the film relaxed lower once the gas was taken away, energies count from that. Rates are for one bond, by harmonic transition-state theory, with no tunnelling or back reaction. Only the molecule, M, X and X's own H vibrate, none more softly than 60 cm⁻¹. A prefactor goes with the barrier as given, and so holds the zero-point term. The rate at 1 bar is the rate once there times the chance that a molecule is there, in equilibrium with an ideal gas, and free energies have each gas at 1 bar. The film needn't last at these temperatures.", "search": "The cells have 270 such bonds. The potential searched 24 at random, and 24 more whose tops or products were their cell's lowest in a quicker look at the rest. At the random ones it found products that didn't last at 8, no path at 7, the molecule splitting at another bond first at 3, a saddle at 2, other bonds reacting too or instead at 2 and the molecule falling apart once it was put there at 2. Those counts aren't DFT's.", "summary_eV": {"the lowest top over the free gas": {"r²SCAN+rVV10": -0.42, "r²SCAN": -0.11, "rev-vdW-DF2": -0.39, "PBE0-D3(BJ)": -0.42, "note": "Of the 4 bonds studied, the molecule splits at another bond first at 1. M and X stay bonded."}, "the barrier at the bond with the lowest top": {"r²SCAN+rVV10": 0.17, "r²SCAN": 0.19, "rev-vdW-DF2": 0.2, "PBE0-D3(BJ)": 0.18, "note": "Of the 4 bonds studied, the molecule splits at another bond first at 1. M and X stay bonded."}, "the lowest energy of reaction": {"r²SCAN+rVV10": -1.5, "r²SCAN": -1.18, "rev-vdW-DF2": -1.35, "PBE0-D3(BJ)": -1.61}, "a typical top over the free gas": {"r²SCAN+rVV10": 0.78, "r²SCAN": 1.1, "rev-vdW-DF2": 0.76, "PBE0-D3(BJ)": 0.73, "note": "It's over 2 bonds. The potential found a path of this reaction's own at only 4 of 24 random bonds. Of the 3 typical bonds studied, the molecule splits at another bond first at 1. M and X stay bonded at 2 of them."}, "a typical barrier": {"r²SCAN+rVV10": 0.58, "r²SCAN": 0.6, "rev-vdW-DF2": 0.51, "PBE0-D3(BJ)": 0.63, "note": "It's over 2 bonds. The potential found a path of this reaction's own at only 4 of 24 random bonds. Of the 3 typical bonds studied, the molecule splits at another bond first at 1. M and X stay bonded at 2 of them."}, "a typical energy of reaction": {"r²SCAN+rVV10": 0.87, "r²SCAN": 1.2, "rev-vdW-DF2": 0.85, "PBE0-D3(BJ)": 0.69, "note": "It's over 3 bonds. The potential found a path of this reaction's own at only 4 of 24 random bonds. M and X stay bonded at 3 of them."}}, "methods_agree_on": {"the sign of the lowest energy of reaction": true, "the sign of a typical energy of reaction": true, "the order of the bonds' tops": true, "the order of their energies of reaction": true}, "bonds": [{"cell": 1, "atoms_M_and_X": [27, 57], "chosen_for": "being typical", "outcome": "The path has one saddle. The barrier counts from another minimum of the molecule's, which lies 0.05 eV under the path's start. M and X stay bonded in the products.", "over_the_free_gas_and_the_bare_film_eV": {"before the top": {"r²SCAN+rVV10": 0.98, "r²SCAN": 1.29, "rev-vdW-DF2": 1.09, "PBE0-D3(BJ)": 0.81}, "top": {"r²SCAN+rVV10": 1.98, "r²SCAN": 2.31, "rev-vdW-DF2": 1.91, "PBE0-D3(BJ)": 1.89}, "products": {"r²SCAN+rVV10": 1.51, "r²SCAN": 1.85, "rev-vdW-DF2": 1.48, "PBE0-D3(BJ)": 1.38}}, "barrier_eV": {"r²SCAN+rVV10": 1.0, "r²SCAN": 1.02, "rev-vdW-DF2": 0.82, "PBE0-D3(BJ)": 1.07}, "r²SCAN+rVV10": {"zero-point_energies_to_add_eV": {"before the top": 0.08, "top": -0.01, "products": 0.15}, "top's_imaginary_wavenumber_with_the_rest_of_the_film_held_per_cm": 970, "bare_film": {"M's_neighbours_Å": "N 1.73, N 1.74, C 1.84, C 1.94", "X's_neighbours_Å": "Si 1.73, Si 1.76, Si 1.77", "angles_at_X_from_M_degrees": [121, 122], "distances_Å": {"M–X": 1.73}, "Bader_charges": {"M": 2.95, "X": -2.3}, "gap_at_Γ_eV": {"r²SCAN+rVV10": 3.15, "PBE0-D3(BJ)": 4.64}}, "before the top": {"distances_Å": {"M–X": 1.73, "M–Y": 4.38, "Y–H": 1.28, "X–H": 3.57}, "Bader_charges": {"M": 2.96, "X": -2.3, "Y": -0.29, "H": 0.27}, "Y's_neighbours_Å": "H 1.28", "gap_at_Γ_eV": {"r²SCAN+rVV10": 3.12, "PBE0-D3(BJ)": 4.62}}, "top": {"distances_Å": {"M–X": 1.79, "M–Y": 3.0, "Y–H": 1.56, "X–H": 1.41}, "Bader_charges": {"M": 2.9, "X": -2.15, "Y": -0.58, "H": 0.4}, "gap_at_Γ_eV": {"r²SCAN+rVV10": 3.1, "PBE0-D3(BJ)": 4.6}}, "products": {"distances_Å": {"M–X": 1.85, "M–Y": 2.69, "Y–H": 2.64, "X–H": 1.04}, "Bader_charges": {"M": 2.88, "X": -2.0, "Y": -0.73, "H": 0.45}, "gap_at_Γ_eV": {"r²SCAN+rVV10": 3.19, "PBE0-D3(BJ)": 4.68}}, "atoms_about_M_at_the_top_Å": "Si(M) 0.00 0.00 0.00; N 0.95 -1.23 -0.83; N(X) 0.57 1.32 -1.08; C -1.71 -0.61 0.15; C -0.03 0.60 1.85; H(H) 1.53 1.50 -0.06; H -1.07 0.95 1.94; H -2.49 0.12 0.39; H 0.60 1.42 2.16; H -2.04 2.01 0.55; Si 1.47 -2.53 0.24; C 0.22 -2.35 1.76; Si -1.69 -1.90 1.50; Cl(Y) 2.55 1.16 1.05; Si -0.58 2.71 -1.36; Si 1.78 1.07 -2.44; H 0.88 3.60 0.30; N 1.11 -0.04 -3.57; C 0.63 3.98 -0.71; N -1.02 2.83 -3.07; C 1.82 2.72 -3.17; H 1.77 3.13 3.10; Si 4.48 1.41 -1.13; H 3.55 3.27 0.22; H 4.53 -0.60 1.66; H 4.80 0.84 0.20; C 3.67 3.13 -0.86", "rates": {"25 °C": {"log10_prefactor_per_s": 14.2, "log10_rate_once_there_per_s": -2.8, "log10_rate_at_1_bar_per_s": -28.0, "its_range_over_the_methods": [-33.7, -26.5], "free_energy_of_reaction_eV": 2.1}, "400 °C": {"log10_prefactor_per_s": 13.4, "log10_rate_once_there_per_s": 6.0, "log10_rate_at_1_bar_per_s": -9.5, "its_range_over_the_methods": [-12.0, -8.8], "free_energy_of_reaction_eV": 2.67}, "900 °C": {"log10_prefactor_per_s": 13.2, "log10_rate_once_there_per_s": 8.9, "log10_rate_at_1_bar_per_s": -3.0, "its_range_over_the_methods": [-4.4, -2.6], "free_energy_of_reaction_eV": 3.41}}}}, {"cell": 1, "atoms_M_and_X": [46, 78], "chosen_for": "a low top", "no_result": "r²SCAN+rVV10 gave no result here. The products fell back."}, {"cell": 2, "atoms_M_and_X": [36, 58], "chosen_for": "a low top", "no_result": "r²SCAN+rVV10 gave no result here. Other bonds reacted."}, {"cell": 3, "atoms_M_and_X": [6, 66], "chosen_for": "being typical", "outcome": "By DFT, the molecule splits at another bond first, so only these products are given, as DFT relaxed them from the potential's. M and X stay bonded in the products.", "over_the_free_gas_and_the_bare_film_eV": {"products": {"r²SCAN+rVV10": 2.29, "r²SCAN": 2.62, "rev-vdW-DF2": 2.22, "PBE0-D3(BJ)": 1.97}}, "r²SCAN+rVV10": {"zero-point_energies_to_add_eV": {"products": 0.2}, "bare_film": {"M's_neighbours_Å": "H 1.46, N 1.73, N 1.79, C 1.83", "X's_neighbours_Å": "Si 1.71, Si 1.71, Si 1.73", "angles_at_X_from_M_degrees": [123, 126], "distances_Å": {"M–X": 1.73}, "Bader_charges": {"M": 2.92, "X": -2.35}, "gap_at_Γ_eV": {"r²SCAN+rVV10": 1.75, "PBE0-D3(BJ)": 3.19}}, "products": {"distances_Å": {"M–X": 1.92, "M–Y": 2.37, "Y–H": 1.94, "X–H": 1.03}, "Bader_charges": {"M": 2.88, "X": -2.06, "Y": -0.79, "H": 0.44}, "Y's_neighbours_Å": "Si 2.28, Si 2.37", "other_bonds_changed": {"made": {"Si–Cl(Y)": 1}}, "gap_at_Γ_eV": {"r²SCAN+rVV10": 1.52, "PBE0-D3(BJ)": 2.9}}, "atoms_about_M_in_the_products_Å": "Si(M) 0.00 0.00 0.00; H 0.20 0.01 -1.45; N 1.39 0.54 1.02; C -1.29 1.25 0.35; N(X) -1.16 -1.51 0.22; H(H) -0.52 -2.20 -0.19; Cl(Y) 1.39 -1.92 -0.07; H -2.14 1.09 -0.32; H -0.90 2.27 0.22; Si 2.73 0.85 -0.11; Si -1.71 0.97 2.09; H 1.06 1.78 -2.01; C 2.64 0.04 -1.83; Si -1.46 -2.20 1.83; N -1.83 -0.75 2.60; Si -2.59 -1.99 -0.67; N -2.24 -1.39 -2.23; H -0.22 -2.98 1.84; Si 2.60 -1.77 -2.00; H -3.73 -0.81 1.04; C 2.16 -1.94 2.79; C 0.95 -2.85 -2.81; H 0.74 -3.68 -2.12; H -1.25 -4.08 -0.85; C -4.07 -1.62 0.36; H 1.53 -4.11 -0.51; C -2.31 -3.79 -0.81; Si 1.87 -3.71 2.04; N 3.96 -2.37 -0.81; C 2.22 -4.44 0.26", "rates": {"25 °C": {"free_energy_of_reaction_eV": 2.95}, "400 °C": {"free_energy_of_reaction_eV": 3.59}, "900 °C": {"free_energy_of_reaction_eV": 4.43}}}}, {"cell": 3, "atoms_M_and_X": [11, 51], "chosen_for": "being typical", "no_result": "r²SCAN+rVV10 gave no result here. The search hadn't ended after 240 DFT calculations."}, {"cell": 3, "atoms_M_and_X": [34, 71], "chosen_for": "low products", "outcome": "The path has 2 saddles. The products' lowest form is 0.06 eV under the path's own end.", "over_the_free_gas_and_the_bare_film_eV": {"before the top": {"r²SCAN+rVV10": -0.58, "r²SCAN": -0.29, "rev-vdW-DF2": -0.59, "PBE0-D3(BJ)": -0.6}, "top": {"r²SCAN+rVV10": 0.69, "r²SCAN": 1.01, "rev-vdW-DF2": 0.64, "PBE0-D3(BJ)": 0.66}, "products": {"r²SCAN+rVV10": -1.5, "r²SCAN": -1.18, "rev-vdW-DF2": -1.35, "PBE0-D3(BJ)": -1.61}}, "barrier_eV": {"r²SCAN+rVV10": 1.27, "r²SCAN": 1.3, "rev-vdW-DF2": 1.23, "PBE0-D3(BJ)": 1.26}, "r²SCAN+rVV10": {"zero-point_energies_to_add_eV": {"before the top": 0.05, "top": -0.01, "products": 0.16}, "top's_imaginary_wavenumber_with_the_rest_of_the_film_held_per_cm": 1174, "each_step's_start,_saddle_and_end_over_the_path's_start,_at_the_search's_settings,_eV": [[0.0, 1.27, 0.57], [0.57, 0.98, -0.84]], "bare_film": {"M's_neighbours_Å": "H 1.49, N 1.71, N 1.74, N 1.79", "X's_neighbours_Å": "Si 1.71, Si 1.72, Si 1.79", "angles_at_X_from_M_degrees": [89, 120], "distances_Å": {"M–X": 1.79}, "Bader_charges": {"M": 2.97, "X": -2.31}, "gap_at_Γ_eV": {"r²SCAN+rVV10": 1.75, "PBE0-D3(BJ)": 3.19}}, "before the top": {"distances_Å": {"M–X": 1.79, "M–Y": 3.86, "Y–H": 1.36, "X–H": 4.36}, "Bader_charges": {"M": 2.97, "X": -2.31, "Y": -0.48, "H": 0.4}, "Y's_neighbours_Å": "H 1.36", "gap_at_Γ_eV": {"r²SCAN+rVV10": 1.79, "PBE0-D3(BJ)": 3.22}}, "top": {"distances_Å": {"M–X": 1.87, "M–Y": 3.07, "Y–H": 1.61, "X–H": 1.38}, "Bader_charges": {"M": 2.95, "X": -2.16, "Y": -0.63, "H": 0.43}, "gap_at_Γ_eV": {"r²SCAN+rVV10": 1.74, "PBE0-D3(BJ)": 3.12}}, "products": {"distances_Å": {"M–X": 3.65, "M–Y": 2.07, "Y–H": 4.17, "X–H": 1.03}, "Bader_charges": {"M": 2.96, "X": -2.0, "Y": -0.78, "H": 0.44}, "Y's_neighbours_Å": "Si 2.07", "gap_at_Γ_eV": {"r²SCAN+rVV10": 1.87, "PBE0-D3(BJ)": 3.28}}, "atoms_about_M_at_the_top_Å": "Si(M) 0.00 0.00 0.00; H -0.70 0.70 1.08; N -0.23 -1.68 -0.22; N 1.62 0.59 0.05; N(X) -0.94 0.20 -1.60; H(H) -2.07 0.22 -0.82; H 0.27 -2.48 0.17; Si -0.90 -1.59 -1.78; Si 2.63 -0.70 0.72; N 1.43 0.76 -2.60; Cl(Y) -3.04 -0.13 0.42; Si -0.15 1.04 -3.00; H -1.78 -1.82 2.50; N -2.59 -1.92 -2.03; C -0.69 2.78 -2.94; N -3.66 0.94 -2.40; Si -2.60 2.50 -2.69; Si -3.84 -0.81 -2.67; N -4.85 2.19 -0.17; H -5.69 -0.33 1.64", "rates": {"25 °C": {"log10_prefactor_per_s": 13.2, "log10_rate_once_there_per_s": -8.3, "log10_rate_at_1_bar_per_s": -8.3, "its_range_over_the_methods": [-11.5, -7.7], "free_energy_of_reaction_eV": -0.89}, "400 °C": {"log10_prefactor_per_s": 12.8, "log10_rate_once_there_per_s": 3.3, "log10_rate_at_1_bar_per_s": 0.3, "its_range_over_the_methods": [-2.1, 0.6], "free_energy_of_reaction_eV": -0.3}, "900 °C": {"log10_prefactor_per_s": 12.7, "log10_rate_once_there_per_s": 7.2, "log10_rate_at_1_bar_per_s": 2.6, "its_range_over_the_methods": [1.3, 2.8], "free_energy_of_reaction_eV": 0.46}}}}, {"cell": 3, "atoms_M_and_X": [34, 73], "chosen_for": "a low top and being typical", "outcome": "The path has 2 saddles. The barrier counts from another minimum of the molecule's, which lies 0.15 eV under the path's start. M and X stay bonded in the products.", "over_the_free_gas_and_the_bare_film_eV": {"before the top": {"r²SCAN+rVV10": -0.58, "r²SCAN": -0.29, "rev-vdW-DF2": -0.59, "PBE0-D3(BJ)": -0.6}, "top": {"r²SCAN+rVV10": -0.42, "r²SCAN": -0.11, "rev-vdW-DF2": -0.39, "PBE0-D3(BJ)": -0.42}, "products": {"r²SCAN+rVV10": -1.19, "r²SCAN": -0.88, "rev-vdW-DF2": -1.15, "PBE0-D3(BJ)": -1.29}}, "barrier_eV": {"r²SCAN+rVV10": 0.17, "r²SCAN": 0.19, "rev-vdW-DF2": 0.2, "PBE0-D3(BJ)": 0.18}, "r²SCAN+rVV10": {"zero-point_energies_to_add_eV": {"before the top": 0.05, "top": 0.01, "products": 0.17}, "top's_imaginary_wavenumber_with_the_rest_of_the_film_held_per_cm": 381, "each_step's_start,_saddle_and_end_over_the_path's_start,_at_the_search's_settings,_eV": [[0.0, 0.02, -0.16], [-0.16, 0.02, -0.75]], "bare_film": {"M's_neighbours_Å": "H 1.49, N 1.71, N 1.74, N 1.79", "X's_neighbours_Å": "H 1.01, Si 1.71, Si 1.71", "angles_at_X_from_M_degrees": [92, 131], "distances_Å": {"M–X": 1.71}, "Bader_charges": {"M": 2.97, "X": -2.02}, "gap_at_Γ_eV": {"r²SCAN+rVV10": 1.75, "PBE0-D3(BJ)": 3.19}}, "before the top": {"distances_Å": {"M–X": 1.71, "M–Y": 3.85, "Y–H": 1.36, "X–H": 4.42}, "Bader_charges": {"M": 2.97, "X": -2.01, "Y": -0.49, "H": 0.4}, "Y's_neighbours_Å": "H 1.36", "gap_at_Γ_eV": {"r²SCAN+rVV10": 1.78, "PBE0-D3(BJ)": 3.22}}, "top": {"distances_Å": {"M–X": 1.77, "M–Y": 3.49, "Y–H": 1.46, "X–H": 1.48}, "Bader_charges": {"M": 2.96, "X": -1.9, "Y": -0.58, "H": 0.43}, "gap_at_Γ_eV": {"r²SCAN+rVV10": 1.84, "PBE0-D3(BJ)": 3.31}}, "products": {"distances_Å": {"M–X": 2.11, "M–Y": 2.11, "Y–H": 2.63, "X–H": 1.02}, "Bader_charges": {"M": 2.96, "X": -1.7, "Y": -0.77, "H": 0.45}, "Y's_neighbours_Å": "Si 2.11", "gap_at_Γ_eV": {"r²SCAN+rVV10": 1.69, "PBE0-D3(BJ)": 3.14}}, "atoms_about_M_at_the_top_Å": "Si(M) 0.00 0.00 0.00; H -0.81 0.98 0.75; N 1.68 0.30 0.24; N(X) -0.49 -1.68 0.25; N -0.58 -0.17 -1.66; H 0.04 -2.30 0.86; H(H) -1.85 -1.43 0.77; Si -0.74 -1.86 -1.50; Si 2.53 1.13 -1.11; Si 0.20 0.73 -2.89; Cl(Y) -3.15 -0.91 1.20; N -2.40 -2.26 -1.67; H -1.50 -2.16 2.95; C -1.93 -3.16 3.04; H -2.82 -3.21 2.40; H -5.73 -0.70 2.03", "rates": {"25 °C": {"log10_prefactor_per_s": 13.0, "log10_rate_once_there_per_s": 10.2, "log10_rate_at_1_bar_per_s": 10.2, "its_range_over_the_methods": [7.2, 10.2], "free_energy_of_reaction_eV": -0.59}, "400 °C": {"log10_prefactor_per_s": 12.7, "log10_rate_once_there_per_s": 11.5, "log10_rate_at_1_bar_per_s": 8.5, "its_range_over_the_methods": [6.2, 8.5], "free_energy_of_reaction_eV": -0.02}, "900 °C": {"log10_prefactor_per_s": 12.6, "log10_rate_once_there_per_s": 11.9, "log10_rate_at_1_bar_per_s": 7.3, "its_range_over_the_methods": [6.0, 7.4], "free_energy_of_reaction_eV": 0.72}}}}], "run_times": ["r²SCAN+rVV10 relaxation of the film alone, in VASP, 3 runs (132 atoms): 229 to 285 s each on 16 vCPUs (AMD EPYC).", "a search for the reaction's paths with the learned potential PET-MAD and D3(BJ), 3 runs (134 atoms): 4,019 to 6,818 s each on 8 vCPUs (Intel Xeon).", "r²SCAN+rVV10 search for the saddle and its two sides, in VASP, with the learned potential PET-MAD choosing the steps, 7 runs (134 atoms): 494 to 19,270 s each on 16 vCPUs (AMD EPYC, Intel Xeon).", "r²SCAN+rVV10 relaxation of the products, in VASP, with the learned potential PET-MAD choosing the steps, 7 runs (134 atoms): 225 to 448 s each on 16 vCPUs (AMD EPYC, Intel Xeon).", "single points in r²SCAN+rVV10, then rev-vdW-DF2, then r²SCAN, then PBE0-D3(BJ), in VASP, 13 runs (2 to 134 atoms): 176 to 1,729 s each on 16 vCPUs (AMD EPYC, Intel Xeon).", "r²SCAN+rVV10 vibrations of the reacting atoms, by finite differences, in VASP, 14 runs (132 to 134 atoms): 817 to 1,659 s each on 16 vCPUs (AMD EPYC, Intel Xeon).", "r²SCAN+rVV10 single points with no spin, opposed spins and as a triplet, in VASP, 7 runs (134 atoms): 414 to 953 s each on 16 vCPUs (AMD EPYC, Intel Xeon).", "r²SCAN+rVV10 relaxation of the film once the gas is taken out, in VASP, with the learned potential PET-MAD choosing the steps, 4 runs (132 atoms): 279 to 403 s each on 16 vCPUs (AMD EPYC, Intel Xeon).", "r²SCAN+rVV10 relaxation and vibrations of the free gas, in VASP (2 atoms): 303 s on 16 vCPUs (Intel Xeon)."]}